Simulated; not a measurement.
{"formula": "V2O5", "space_group": "Pmmn", "property": "an insulator's band gap by Slater's half-occupation idea, a semilocal stand-in for GW", "method": {"name": "the DFT-1/2 method, starting from the crystal as relaxed in r²SCAN+rVV10", "program": "VASP 6.6.1; Quantum ESPRESSO 7.5 for the free atoms' tabulated potentials", "run_in": "PBEsol-1/2", "in_general": "Ferreira, Marques and Teles's method (2008) adds to PBEsol the change in an atom's potential on losing half an electron, cut off to give the widest gap. It is self-consistent, without spin–orbit coupling. Against Tran and Blaha's measured gaps (2017), ours average 0.3 eV too wide for 32 semiconductors (at worst 1.0), and too narrow for five wide-gap oxides (0.5), seven wide-gap halides (1.0), and copper(I) oxide and halides (0.9). Quantum ESPRESSO's atomic code gives that change in the potential, and VASP the levels. Our own scripts trim the change, add it to the PAW data, choose the shells and radii, and find the band edges.", "caveats": ["Its base functional and its rule for d shells were kept here partly because the alternatives overshot measured gaps further, and this crystal may have been among those compared."]}, "structure": {"origin_choice": 2, "cell": {"a": 3.535, "b": 11.564, "c": 4.222}, "sites": [["V", "4e", 0.25, 0.1018, 0.1118], ["O", "2a", 0.25, 0.25, 1.0064], ["O", "4e", 0.25, 0.1032, 0.4852], ["O", "4e", 0.25, 0.5687, 0.9962]], "relaxed_in": "r²SCAN+rVV10", "starting_structure": "a measured one from the Crystallography Open Database"}, "values": {"band_gap_in_PBEsol-1/2_in_eV": 2.9, "excess_of_the_least_direct_gap_over_the_band_gap_in_PBEsol-1/2_in_eV": 0.19}, "notes_on_the_results": {"notes": ["Band gap in PBEsol-1/2, by VASP, on the structure that r²SCAN+rVV10 gave: 2.90 eV, indirect, from the zone-boundary point k = (0.5, 0, 0.5) to Γ. The least direct gap is 3.10 eV, at the zone-boundary point k = (0, 0, 0.5). Here k is in the reciprocal axes of the conventional cell.", "In plain PBEsol, the valence top's projection on the atoms' orbitals is 97% O p. Half an electron was taken from O 2p.", "The radius was scanned on a coarser k-mesh, where plain PBEsol gives a gap of 1.70 eV. With O 2p's potential cut off at 1.24, 1.45 and 1.70 Å, the gap is 2.77, 2.91 and 2.51 eV, so 1.39 Å was taken, at the peak of a curve through those.", "With the correction, the projection is 97% O p at the valence top, and 92% V d at the conduction bottom.", "Band gap in r²SCAN+rVV10 itself, by our DFT code in the ground state: 2.05 eV, indirect, from a point near k = (0.47, 0, 0.5) to Γ."]}, "run_times": {"this_calculation": ["VASP, PBEsol-1/2 ground state and band-edge search, with the coarser runs that choose the correction (14 atoms, 48 k-points): 4.1 min on 16 vCPUs (Intel Xeon)."]}}